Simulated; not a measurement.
{"formula": "K4I3Cl", "space_group": "Cmmm", "property": "effective masses", "method": {"name": "r²SCAN+rVV10 without spin–orbit coupling or phonons, as the bare bands' conductivity masses, averaged over each edge's carriers at 300 K", "program": "The DFT code and BoltzTraP2 26.3.1", "known_error": "In our tests against HSE06 with spin–orbit coupling, r²SCAN's mean masses were 8% off for the electrons of 12 semiconductors and 13% off for the holes of nine, which were mostly too light."}, "notes": ["A carrier's mass is the harmonic mean over directions.", "The distance to the next band is the least at one k-point, among the states within 0.1 eV of the edge.", "Spin–orbit coupling on its heavy atoms can change the masses markedly.", "The remaining notes are on the crystal's structure and ground state.", "The gap of a halide in r²SCAN+rVV10 is typically 25 to 35% too narrow, by our tests.", "With spin–orbit coupling a gap in r²SCAN+rVV10 is usually too narrow, so it needn't be nearer the real one than the gap without."], "values": {"electron_mass_mₑ": 0.38, "electron_masses_by_direction_mₑ": {"along a": 0.37, "along b": 0.38, "along c": 0.39}, "electron_density_of_states_mass_mₑ": 0.37, "effective_density_of_conduction_states_at_300_K_per_cm3": 5.7e+18, "conduction_bottom_at": "Γ", "distance_to_the_next_conduction_band_eV": 0.75, "hole_mass_mₑ": 2.6, "hole_masses_by_direction_mₑ": {"along c": 1.0, "along b": 10, "along a": 16}, "hole_density_of_states_mass_mₑ": 3.5, "effective_density_of_valence_states_at_300_K_per_cm3": 1.7e+20, "valence_top_at": "Γ", "distance_to_the_next_valence_band_eV": 0.02}, "structure": {"cell": {"a": 9.673, "b": 13.651, "c": 4.823}, "sites": [["K", "4g", 0.2306, 0, 0], ["K", "4j", 0, 0.2387, 0.5], ["I", "2c", 0.5, 0, 0.5], ["I", "4e", 0.25, 0.25, 0], ["Cl", "2d", 0, 0, 0.5]], "relaxed_in": "r²SCAN+rVV10", "starting_structure": "a calculated one from the Alexandria database"}, "ground_state": {"method": "r²SCAN+rVV10", "program": "dft", "energy_above_hull_meV_per_atom": 22, "magnetic_order": "none"}, "run_times": {"this_property": ["r²SCAN+rVV10 single point with band energies, 2 runs (8 atoms, 32 k-points): 7 s (bands at 27 k-points) and 10 s (bands at 42 k-points) on 4 vCPUs (AMD EPYC).", "r²SCAN+rVV10 single point with band energies, 4 runs (8 atoms, 32 k-points): from 7 s to 14 s (both of those: bands at 320 k-points) on 16 vCPUs, summing to 40 s.", "BoltzTraP2, band interpolation and Boltzmann transport (8 atoms, 5 bands, 398 irreducible k-points): 12 s on 4 vCPUs (AMD EPYC).", "Together these used 13 vCPU-minutes."]}}